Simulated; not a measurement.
{"formula": "Ba2MgWO6", "space_group": "Fm-3m", "property": "the optical frequencies, with the atoms that move in each", "method": {"name": "lattice dynamics at Γ, starting from the crystal as relaxed in vdW-DF2", "program": "VASP 6.6.1", "run_in": "vdW-DF2", "as_run": ["VASP calculated the vibrations at Γ from displacements in vdW-DF2, for the relaxed crystal."], "in_general": "The harmonic frequencies at the zone centre of the primitive cell are calculated in the ground state's own method and magnetic order, for a metal or an insulator. They leave out the longitudinal shift, anharmonicity and the rest of the zone, so they can't show that a crystal is stable. Against 15 or more crystals' measurements, r²SCAN's and HSE06's highest frequency was typically 2 or 3% off, more if soft. Our DFT code gives the force constants, or VASP the forces on displaced atoms, from which our own scripts take them. The scripts impose the crystal's symmetry and the acoustic sum rule, and find the modes."}, "notes": ["VASP calculated the vibrations at Γ from displacements in vdW-DF2, for the relaxed crystal."], "values": {"lowest_optical_vibration_at_Γ_in_cm⁻¹": 118, "highest_vibration_at_Γ_without_the_longitudinal_shift_in_cm⁻¹": 742}, "structure": {"cell": {"a": 8.3}, "sites": [["Ba", "8c", 0.25, 0.25, 0.25], ["Mg", "4a", 0, 0, 0], ["W", "4b", 0.5, 0.5, 0.5], ["O", "24e", 0.262, 0, 0]], "relaxed_in": "vdW-DF2", "starting_structure": "a measured one from the Crystallography Open Database"}, "notes_on_the_results": {"notes": ["Optical vibrations at Γ in cm⁻¹, each with the element that has the largest share of its kinetic energy: 118 (×3, 100% Ba), 125 (×3, 100% O), 128 (×3, 52% Ba), 253 (×3, 68% Mg), 260 (×3, 100% O), 306 (×3, 41% O), 418 (×3, 100% O), 494 (×2, 100% O), 549 (×3, 95% O), 742 (100% O). In a polar crystal these are the transverse frequencies.", "Each element's frequency in cm⁻¹, if one of its atoms moved in every primitive cell, all in step, with the other atoms held, as a root mean square over sites and directions: Ba 107, Mg 269, W 217 and O 398. The root mean square of all the frequencies at Γ, with the three acoustic ones as zero, is 331 cm⁻¹."]}, "run_times": {"this_calculation": ["VASP, vdW-DF2 forces in one displaced cell for Γ phonons, 10 runs (10 atoms, 5×5×5 k-mesh): 91 s to 3.8 min each on 16 vCPUs, summing to 24 min."]}}